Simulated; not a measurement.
{"formula": "RbCl", "space_group": "Fm-3m", "property": "relaxed structure and ground state", "method": {"name": "r²SCAN0", "program": "dft", "in_general": "The crystal is relaxed with density functional theory in a plane-wave PAW code, using r²SCAN0, a hybrid of r²SCAN with a quarter of exact exchange, with spin. DFT starts from a learned potential's guess (PET-MAD or PET-OMat) where that lies near the starting structure, and from the starting structure too where the guess goes far. A few collinear magnetic orders are tried wherever a moment survives, and the relaxation keeps the starting symmetry unless such an order lowers it. All this is at 0 K, for perfectly ordered crystals, without zero-point energy, spin–orbit coupling, a Hubbard U or long-range dispersion forces. Here r²SCAN relaxes each crystal first and searches its magnetic orders. r²SCAN0 then relaxes it again on a coarser k-mesh, and its energy is corrected to the usual mesh by the change that r²SCAN shows between the two. In HSE06, where we tested it, that leaves an error of about 2 meV per atom in an insulator, and up to 20 in a metal. Where both functionals give a crystal no moments and a gap of over 0.15 eV, and r²SCAN shows that the coarser mesh displaces its structure, that is corrected in the same way."}, "values": {"volume_Å3_per_atom": 35.92, "density_g_per_cm3": 2.8, "formation_energy_eV_per_atom": -2.251, "band_gap_eV": 7.31, "least_direct_gap_eV": 7.31, "magnetic_order": "none"}, "structure": {"cell": {"a": 6.599}, "sites": [["Rb", "4a", 0, 0, 0], ["Cl", "4b", 0.5, 0.5, 0.5]], "relaxed_in": "r²SCAN0", "starting_structure": "a measured one from the Crystallography Open Database", "before_relaxation": {"space_group": "Fm-3m", "cell": {"a": 6.579}, "sites": [["Rb", "4a", 0, 0, 0], ["Cl", "4b", 0.5, 0.5, 0.5]]}}, "measured": ["Measured at an unlisted temperature: a = 6.579 Å (source paper unknown; COD 9009736). That cell is probably in the old kX units, and so may be 0.2% too short. The relaxed volume is 0.9% larger."], "notes_on_the_results": {"notes": ["Relaxed RbCl: space group Fm-3m, 2 atoms in the primitive cell, 35.92 Å³ per atom, 2.80 g/cm³", "Neighbours: Rb has 6 Cl at 3.30 Å [RbCl₆ octahedron]. Cl has 6 Rb at 3.30 Å.", "Formation energy: −2.251 eV per atom, from bcc Rb (space group Im-3m) and Cl₂ molecules.", "Magnetism: no moments.", "r²SCAN had relaxed the crystal to 36.18 Å³ per atom.", "Band gap (r²SCAN0): 7.31 eV, direct, at Γ. On this structure r²SCAN's gap is 5.57 eV, and direct."]}, "run_times": {"this_calculation": ["r²SCAN single point, 3 runs (2 atoms): from 1 s (8×8×8 k-mesh) to 2 s (5×5×5 k-mesh, spin-polarised) on 4 vCPUs (Intel Xeon), summing to 4 s.", "r²SCAN relaxation, 2 runs (2 atoms): 2 s (5×5×5 k-mesh, 4 steps) and 2 s (8×8×8 k-mesh, 2 steps) on 4 vCPUs (Intel Xeon).", "r²SCAN0 relaxation (2 atoms, 4×4×4 k-mesh, 4 steps): 9 s on 16 vCPUs (Intel Xeon).", "r²SCAN single point with band energies, 2 runs (2 atoms, 5×5×5 k-mesh): 1 s (bands at 2 k-points) and 4 s (bands at 47 k-points) on 4 vCPUs (Intel Xeon).", "r²SCAN0 single point (2 atoms, 4×4×4 k-mesh): 6 s on 16 vCPUs (Intel Xeon).", "Together these used 4.9 vCPU-minutes."]}}